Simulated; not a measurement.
{"formula": "Sc2CuZn5", "space_group": "Cmcm", "property": "plasma frequency and Fermi velocity", "method": {"name": "r²SCAN", "program": "The DFT code and BoltzTraP2 26.3.1", "known_error": "In our tests on 28 metals, its plasma frequencies missed the measured ones by 13% in the median and were mostly too high, most of all in the magnets Fe and FeSn, at 1.7 and 2.6 times the measured."}, "notes": ["BoltzTraP2 interpolated the bands from 2502 irreducible k-points. The sums over the Fermi surface are at 300 K, without spin–orbit coupling. The plasma frequency is Drude's, unscreened. All electrons are taken to have one mean free path λ, which isn't calculated. Correlations that make electrons heavier are left out."], "structure": {"cell": {"a": 3.988, "b": 15.218, "c": 8.679}, "sites": [["Sc", "4a", 0, 0, 0], ["Sc", "4c", 0, 0.1842, 0.25], ["Cu", "4c", 0, 0.545, 0.25], ["Zn", "4c", 0, 0.3897, 0.25], ["Zn", "8f", 0, 0.1975, 0.6026], ["Zn", "8f", 0, 0.3618, 0.5281]], "relaxed_in": "r²SCAN", "starting_structure": "a calculated one from the Alexandria database"}, "values": {"plasma_frequency_eV": 4.04, "rms_fermi_velocity_1e5_m_per_s": 4.34, "resistivity_times_mean_free_path_1e-16_ohm_m2": 13.8, "lowest_plasma_frequency_eV": 3.26, "highest_plasma_frequency_eV": 4.76, "resistivity_times_mean_free_path_along_best_axis_1e-16_ohm_m2": 9.99, "resistivity_times_mean_free_path_along_worst_axis_1e-16_ohm_m2": 20.3}, "ground_state": {"method": "r²SCAN", "program": "dft", "energy_above_hull_meV_per_atom": 94, "magnetic_order": "none"}, "notes_on_the_results": {"notes": ["The plasma frequency is 4.76 eV along a, 3.95 along c and 3.26 along b, with a root mean square of 4.04. On their own k-mesh, these sums have 0.54 states per eV and atom at the Fermi level.", "The resistivity times λ is 9.99 × 10⁻¹⁶ Ω m² along a, 14.6 along c and 20.3 along b, with a harmonic mean of 13.8."]}, "run_times": {"this_property": ["r²SCAN single point with band energies, 10 runs (16 atoms, 192 k-points): from 18 s (bands at 64 k-points) to 82 s (bands at 1,251 k-points) on 16 vCPUs, summing to 6.7 min.", "BoltzTraP2, band interpolation and Boltzmann transport, 5 runs (16 atoms): from 5 s (11 bands, 64 irreducible k-points) to 59 s (12 bands, 2,502 irreducible k-points) on 4 vCPUs (Intel Xeon), summing to 85 s.", "Together these used 1.9 vCPU-hours."]}}